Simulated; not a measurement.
{"formula": "Sc5TiZn6", "space_group": "Cmmm", "property": "electric field gradients and quadrupole couplings", "method": {"name": "r²SCAN", "program": "dft", "known_error": "In our tests on 74 crystals, none a known magnet or with a U, 83 quadrupole couplings lay typically 10% from the measured ones, but small ones can be far off, and in four salts with nearly degenerate d orbitals Fe's Mössbauer splittings were mostly 1.6 to 3 times too large."}, "notes": ["The gradients are for atoms at rest. Vzz is the tensor's principal value of largest size. A coupling is the size of eQVzz/h, for the isotope's tabulated quadrupole moment Q (Stone, IAEA, INDC(NDS)-0833, 2021). A site's number counts its element's sites in the structure's order.", "The gradients are those of the magnetic state, whose order, uneven filling of the orbitals or slight distortion can give a site a gradient or an asymmetry that the structure's symmetry forbids. Where it makes a site's atoms differ, the largest is given. An NQR line leaves out the hyperfine field of that order, which would split it.", "The remaining notes are on the crystal's structure and ground state.", "r²SCAN can give a metal moments that are too large, or that the real one lacks, and can choose the wrong order."], "caution": "Some of these results are doubtful; see the notes after them.", "structure": {"cell": {"a": 4.667, "b": 13.994, "c": 6.603}, "sites": [["Sc", "2a", 0, 0, 0], ["Sc", "4i", 0, 0.3307, 0], ["Sc", "4j", 0, 0.3376, 0.5], ["Ti", "2d", 0, 0, 0.5], ["Zn", "4l", 0, 0.5, 0.2478], ["Zn", "8n", 0, 0.1645, 0.2567]], "relaxed_in": "r²SCAN", "starting_structure": "a calculated one from the Alexandria database"}, "values": {"sites": {"Sc1": {"Vzz_1e21_V_per_m2": -0.85, "asymmetry": 0.37, "Vzz_axis": "along c", "isotope": "45Sc", "quadrupole_coupling_size_MHz": 4.53, "highest_NQR_line_MHz": 0.957}, "Sc2": {"Vzz_1e21_V_per_m2": 0.27, "asymmetry": 0.75, "Vzz_axis": "at 67° to its shortest bond (to Zn)", "isotope": "45Sc", "quadrupole_coupling_size_MHz": 1.41, "highest_NQR_line_MHz": 0.285}, "Sc3": {"Vzz_1e21_V_per_m2": -0.48, "asymmetry": 0.68, "Vzz_axis": "at 81° to its shortest bond (to Zn)", "isotope": "45Sc", "quadrupole_coupling_size_MHz": 2.57, "highest_NQR_line_MHz": 0.524}, "Ti": {"Vzz_1e21_V_per_m2": -0.61, "asymmetry": 0.19, "isotope": "49Ti", "quadrupole_coupling_size_MHz": 3.63, "highest_NQR_line_MHz": 0.775}, "Zn1": {"Vzz_1e21_V_per_m2": -0.5, "asymmetry": 0.87, "isotope": "67Zn", "quadrupole_coupling_size_MHz": 1.46, "highest_NQR_line_MHz": 0.395}, "Zn2": {"Vzz_1e21_V_per_m2": -0.95, "asymmetry": 0.36, "isotope": "67Zn", "quadrupole_coupling_size_MHz": 2.81, "highest_NQR_line_MHz": 0.821}}}, "ground_state": {"method": "r²SCAN", "program": "dft", "energy_above_hull_meV_per_atom": 15, "magnetic_order": "antiferromagnetic"}, "notes_on_the_results": {"notes": ["At Sc2, a coarser mesh of k-points changes the gradient by 11%.", "At Ti, Zn1 and Zn2, a coarser mesh of k-points may change the gradient by up to a quarter, or by 0.04 × 10²¹ V/m² where it is small.", "Where the asymmetry is near 1, Vzz's sign and axis say little."]}, "run_times": {"this_property": ["r²SCAN single point with electric field gradients, 2 runs (24 atoms, spin-polarised): 77 s (200 k-points) and 2.5 min (448 k-points) on 16 vCPUs (AMD EPYC)."]}}